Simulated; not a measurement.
{"material": "amorphous SiO₂/largely crystalline HfO₂ with an oxide layer of Gd, at 3.6×10¹⁴ cations/cm²", "family": "thinner and thicker dipole layers between amorphous silica and largely crystalline hafnia", "design": {"dopant": "Gd", "codopant": null, "share": 50, "cations": 4}, "added_cations_1e14_per_cm2": {"Gd": 3.63}, "method": "Learned potentials made this structure. NEP89 quenched the two films, and PET-MAD relaxed them, and then, with every mass set to 25 u, melted the middle of the stack at 5000 K, held it at 3200 K for 4.5 ps, cooled it to 1400 K in 9 ps and then to 100 K, and relaxed it. r²SCAN in VASP at 420 eV (PAW, Γ point, dipole correction) then relaxed it for up to 12 steps, towards 0.12 eV/Å. Atoms tagged 0 stayed where the potentials put them, and those tagged 2 moved as one body. A threshold shift is the vacuum step of a blank, which is the same stack with a layer of HfO₂, less this stack's. The learned potential is poor for open 4f shells, so it melted Y in place of Gd, and only the DFT relaxation tells the two apart. There Gd is trivalent, with its 4f electrons held in the core, so their levels are left out of the gap. Our DFT code has no PAW file of Eu, Gd or Yb with 4f in the core, so VASP calculated these cells. The undoped ones are our DFT code's. The blank's layer has as many cations as this one. What HSE06 adds to the blank is taken from a blank with eight. No cell was tested for whether bonds still join the silica to the hafnia.", "check_against_measurements": "At this dose the method failed its check. With La, Al and Y, mean shifts from the blank were 0.165 V off, where predicting no shift gives 0.166, though the three came out in the measured order. From the stack with no layer, which wasn't the check's zero, they were 0.05 V off. The measured values were interpolated or scaled from other doses, and the other elements and quantities are unchecked at this one. Measured with Gd alone, in other stacks: about −0.35 V from a cap of unknown dose, though +0.11 V without the gate's silicon overlayer (Caraveo-Frescas et al., Applied Physics Letters, 2012).", "limits": "There is no silicon channel, gate metal or fixed charge, and the layer was put at the interface by hand. The potentials have no explicit long-range electrostatics. PET-MAD's energies favour large dipoles more than r²SCAN's do, so it probably exaggerates differences between layers. The slab's free faces can set its gap. The melt's height is fixed by an assumed volume for each oxide, which the added thickness mostly repeats.", "note": "This is one small glass. Its step scatters from glass to glass by 0.6 to 1.2 V, depending on the layer, so only the mean of many is a prediction. A state's shares are of its weight inside VASP's PAW spheres, and another division would give other shares.", "zero_of_the_shifts": "The blank only adds HfO₂ to HfO₂, which should shift nothing, yet its vacuum step lies 0.21 ± 0.05 V from that of the stack with no layer, for an unknown cause. So the zero of these shifts is unsure by about that much, and those from the blank were mostly more negative than the measured ones.", "threshold_shift_of_all_cells_V": {"mean": -0.266, "standard_error": 0.08, "cells": 127, "mean_from_the_stack_with_no_layer": -0.051}, "r2SCAN": {"vacuum_step_hafnia_less_silica_eV": -0.684, "slab_gap_eV": 3.736, "highest_filled_state_shares": {"O": 0.94, "Si": 0.0, "Hf": 0.06, "Gd": 0.0}, "lowest_empty_state_shares": {"O": 0.22, "Si": 0.02, "Hf": 0.11, "Gd": 0.66}, "threshold_shift_V": -0.858, "largest_force_left_eV_per_angstrom": 0.091, "dopants": {"Gd": {"effective_coordination_number": 4.61, "oxygen_bond_angstrom": 2.245, "share_of_its_oxygens_on_Si": 0.35, "share_of_its_oxygens_on_Hf": 0.88}}, "Si_O_Si_bridges": 42, "oxygens_on_one_Si": 12, "O_O_bonds": 0}, "structure_from_the_learned_potentials": {"cell_angstrom": [10.5, 10.5, 28.0], "elements": "O Si Si Si O O O Si O O O O O O O Si O O Si Si O O Si O O Si O O Si O Si O Si O Si O O O Si O O O O O Si Si O O O Si O O O O Si O O Si O O O O O Si O Si O Si Si Si O O O O O Hf O Hf O O Hf Hf Hf Hf Hf O O O Hf O O O O Hf O Hf O O O O O O O O O O O O O Hf O Hf Hf O Hf Hf O O O O Hf Hf O O O Hf O O Hf O Hf Hf Hf O O O Hf O O O O Hf O O Gd Gd Gd O O O O O Gd O", "tags": "1110101001101010110001001000111010000111111011110110101010000101001110101111211111112121212222212212122212221221222111112111222111222211221221211111111111", "positions_angstrom": [[9.034, 9.166, 12.987], [6.014, 9.48, 10.39], [1.206, 10.11, 10.97], [6.634, 8.382, 7.484], [1.186, 10.067, 18.075], [3.826, 2.789, 8.799], [7.005, 9.586, 11.656], [9.465, 2.589, 8.252], [0.504, 2.255, 7.788], [2.798, 6.981, 10.862], [0.536, 8.827, 10.27], [0.215, 10.23, 7.746], [4.866, 8.416, 10.873], [9.564, 5.928, 6.065], [5.258, 0.42, 10.434], [0.152, 10.073, 6.11], [10.353, 3.011, 12.304], [6.237, 2.745, 10.544], [8.408, 1.641, 5.816], [4.251, 2.934, 7.26], [5.741, 6.997, 7.486], [5.587, 1.787, 12.922], [5.97, 5.375, 7.407], [7.142, 5.053, 6.344], [7.172, 5.04, 11.343], [5.689, 0.572, 6.078], [8.088, 7.968, 6.941], [10.138, 7.206, 8.375], [9.728, 1.794, 11.473], [3.734, 3.704, 14.245], [6.147, 4.341, 10.334], [8.391, 1.663, 7.45], [3.497, 3.539, 10.179], [6.766, 9.087, 8.927], [2.854, 0.858, 6.123], [1.548, 0.157, 5.451], [4.211, 0.313, 5.408], [1.536, 0.776, 9.905], [10.222, 7.458, 9.956], [7.047, 4.259, 13.901], [4.572, 4.705, 10.524], [0.224, 0.504, 11.888], [2.094, 4.312, 10.251], [4.683, 4.481, 6.96], [8.884, 7.649, 12.428], [3.469, 8.206, 11.668], [2.093, 6.527, 15.385], [9.452, 2.174, 9.876], [3.076, 2.492, 6.198], [3.642, 1.083, 16.512], [0.41, 6.132, 10.558], [6.43, 4.784, 8.843], [8.838, 7.583, 10.795], [9.149, 4.119, 7.856], [6.796, 5.52, 12.85], [2.651, 0.53, 7.733], [2.564, 9.578, 11.676], [9.586, 7.378, 6.842], [9.504, 0.503, 5.417], [8.792, 3.213, 5.417], [6.974, 1.133, 5.227], [3.675, 2.378, 11.314], [6.045, 9.573, 6.572], [5.222, 1.759, 11.35], [5.433, 1.809, 7.114], [8.686, 4.574, 6.362], [8.362, 1.244, 12.169], [7.892, 10.321, 12.816], [1.843, 5.695, 11.093], [1.196, 0.878, 8.367], [7.599, 6.897, 13.069], [10.424, 8.464, 5.945], [6.408, 5.614, 18.04], [8.668, 6.172, 15.524], [5.015, 1.216, 15.642], [10.112, 8.815, 18.611], [10.119, 1.253, 20.958], [3.002, 3.598, 18.571], [4.076, 0.222, 17.823], [7.365, 0.06, 14.315], [3.057, 9.281, 18.735], [8.192, 6.562, 17.476], [10.136, 3.174, 18.455], [2.832, 8.706, 15.132], [6.619, 5.032, 22.346], [8.57, 7.608, 19.132], [4.87, 8.984, 22.711], [3.02, 2.524, 16.858], [4.871, 7.616, 21.241], [1.073, 4.633, 18.085], [3.115, 3.781, 20.761], [6.619, 6.499, 20.952], [10.122, 3.781, 20.764], [10.119, 5.03, 22.349], [3.117, 1.252, 20.955], [6.719, 3.634, 18.393], [4.866, 3.734, 22.711], [1.372, 8.98, 22.712], [2.545, 0.242, 15.581], [10.118, 6.5, 20.956], [5.233, 5.838, 12.852], [1.371, 3.734, 22.723], [1.368, 0.923, 22.773], [8.369, 0.927, 22.772], [3.428, 7.85, 13.297], [8.365, 6.178, 22.77], [6.626, 3.779, 20.763], [4.87, 0.925, 22.765], [4.91, 2.909, 18.975], [4.87, 2.366, 21.24], [6.626, 9.029, 20.758], [5.53, 2.888, 14.584], [1.368, 7.615, 21.238], [1.368, 6.177, 22.77], [8.37, 7.617, 21.238], [0.025, 6.758, 14.934], [3.521, 5.495, 18.006], [9.057, 9.833, 17.266], [1.402, 2.392, 19.157], [4.834, 5.881, 15.625], [10.119, 10.277, 22.344], [1.762, 6.41, 17.582], [2.97, 8.065, 17.094], [4.623, 7.975, 19.036], [3.121, 6.501, 20.956], [6.621, 10.28, 22.342], [10.121, 9.03, 20.757], [8.296, 2.487, 19.094], [5.031, 7.045, 17.232], [1.451, 7.713, 19.143], [1.368, 2.368, 21.247], [8.371, 2.37, 21.245], [3.118, 10.277, 22.342], [8.374, 3.735, 22.722], [8.756, 4.572, 17.699], [6.832, 7.923, 16.932], [3.118, 5.029, 22.347], [6.623, 1.251, 20.953], [6.715, 3.137, 16.381], [4.871, 6.177, 22.773], [8.372, 8.984, 22.714], [3.732, 5.774, 14.065], [3.118, 9.029, 20.756], [0.771, 8.788, 15.096], [8.729, 3.959, 15.496], [6.539, 9.95, 16.146], [0.224, 0.206, 16.216], [2.083, 5.281, 12.657], [4.796, 8.784, 15.664], [10.197, 6.936, 13.028], [0.234, 4.661, 14.826], [10.337, 7.205, 17.176], [1.446, 3.466, 13.586], [10.046, 2.329, 16.615]]}, "structure_after_r2SCAN": {"cell_angstrom": [10.5, 10.5, 28.0], "elements": "O Si Si Si O O O Si O O O O O O O Si O O Si Si O O Si O O Si O O Si O Si O Si O Si O O O Si O O O O O Si Si O O O Si O O O O Si O O Si O O O O O Si O Si O Si Si Si O O O O O Hf O Hf O O Hf Hf Hf Hf Hf O O O Hf O O O O Hf O Hf O O O O O O O O O O O O O Hf O Hf Hf O Hf Hf O O O O Hf Hf O O O Hf O O Hf O Hf Hf Hf O O O Hf O O O O Hf O O Gd Gd Gd O O O O O Gd O", "tags": "1110101001101010110001001000111010000111111011110110101010000101001110101111211111112121212222212212122212221221222111112111222111222211221221211111111111", "positions_angstrom": [[8.986, 9.114, 12.946], [5.974, 9.425, 10.374], [1.19, 10.069, 10.976], [6.634, 8.382, 7.484], [1.213, 9.927, 17.908], [3.826, 2.789, 8.799], [6.884, 9.498, 11.706], [9.465, 2.589, 8.252], [0.504, 2.255, 7.788], [2.74, 6.908, 10.832], [0.498, 8.788, 10.298], [0.215, 10.23, 7.746], [4.815, 8.345, 10.771], [9.564, 5.928, 6.065], [5.215, 0.361, 10.393], [0.152, 10.073, 6.11], [10.232, 2.921, 12.449], [6.201, 2.689, 10.479], [8.408, 1.641, 5.816], [4.251, 2.934, 7.26], [5.741, 6.997, 7.486], [5.601, 1.692, 12.862], [5.97, 5.375, 7.407], [7.142, 5.053, 6.344], [7.195, 4.957, 11.308], [5.689, 0.572, 6.078], [8.088, 7.968, 6.941], [10.138, 7.206, 8.375], [9.697, 1.756, 11.477], [3.795, 3.631, 14.172], [6.136, 4.292, 10.313], [8.391, 1.663, 7.45], [3.479, 3.507, 10.182], [6.766, 9.087, 8.927], [2.854, 0.858, 6.123], [1.548, 0.157, 5.451], [4.211, 0.313, 5.408], [1.514, 0.736, 9.905], [10.196, 7.418, 9.958], [7.025, 4.178, 13.826], [4.562, 4.664, 10.52], [0.236, 0.489, 11.905], [2.061, 4.253, 10.214], [4.683, 4.481, 6.96], [8.859, 7.594, 12.393], [3.446, 8.131, 11.606], [2.161, 6.44, 15.267], [9.483, 2.196, 9.883], [3.076, 2.492, 6.198], [3.647, 0.996, 16.385], [0.363, 6.067, 10.532], [6.43, 4.784, 8.843], [8.791, 7.543, 10.759], [9.149, 4.119, 7.856], [6.792, 5.454, 12.8], [2.651, 0.53, 7.733], [2.554, 9.516, 11.652], [9.586, 7.378, 6.842], [9.504, 0.503, 5.417], [8.792, 3.213, 5.417], [6.974, 1.133, 5.227], [3.656, 2.331, 11.299], [6.045, 9.573, 6.572], [5.201, 1.7, 11.303], [5.433, 1.809, 7.114], [8.686, 4.574, 6.362], [8.306, 1.125, 12.018], [7.841, 10.267, 12.784], [1.791, 5.618, 11.076], [1.196, 0.878, 8.367], [7.596, 6.825, 13.04], [10.424, 8.464, 5.945], [6.454, 5.509, 17.903], [8.724, 6.07, 15.382], [5.032, 1.144, 15.552], [10.155, 8.681, 18.455], [10.143, 1.117, 20.779], [3.029, 3.5, 18.428], [4.054, 0.132, 17.702], [7.428, 0.1, 14.306], [3.072, 9.157, 18.584], [8.23, 6.44, 17.319], [10.178, 3.091, 18.315], [2.908, 8.624, 15.031], [6.643, 4.896, 22.168], [8.623, 7.473, 18.968], [4.894, 8.848, 22.532], [3.006, 2.439, 16.708], [4.894, 7.48, 21.062], [1.112, 4.546, 17.996], [3.139, 3.646, 20.582], [6.643, 6.364, 20.773], [10.146, 3.646, 20.585], [10.142, 4.895, 22.17], [3.141, 1.117, 20.776], [6.762, 3.539, 18.275], [4.89, 3.599, 22.532], [1.396, 8.845, 22.534], [2.583, 0.156, 15.425], [10.142, 6.365, 20.777], [5.236, 5.796, 12.76], [1.395, 3.598, 22.544], [1.392, 0.788, 22.594], [8.393, 0.791, 22.593], [3.471, 7.757, 13.218], [8.389, 6.043, 22.591], [6.65, 3.644, 20.584], [4.894, 0.789, 22.586], [4.937, 2.803, 18.807], [4.894, 2.23, 21.061], [6.65, 8.893, 20.579], [5.559, 2.794, 14.519], [1.392, 7.48, 21.059], [1.392, 6.042, 22.592], [8.394, 7.482, 21.06], [0.085, 6.68, 14.84], [3.558, 5.378, 17.846], [9.082, 9.718, 17.143], [1.428, 2.28, 18.992], [4.887, 5.816, 15.496], [10.143, 10.142, 22.165], [1.816, 6.29, 17.426], [3.015, 7.949, 16.964], [4.656, 7.869, 18.887], [3.145, 6.366, 20.777], [6.645, 10.145, 22.164], [10.145, 8.894, 20.578], [8.335, 2.376, 18.932], [5.09, 6.935, 17.113], [1.485, 7.588, 18.98], [1.392, 2.233, 21.068], [8.395, 2.234, 21.066], [3.142, 10.141, 22.164], [8.398, 3.6, 22.543], [8.793, 4.464, 17.558], [6.883, 7.8, 16.789], [3.142, 4.894, 22.168], [6.647, 1.116, 20.774], [6.742, 3.024, 16.288], [4.895, 6.042, 22.594], [8.396, 8.848, 22.535], [3.75, 5.683, 13.978], [3.142, 8.893, 20.577], [0.847, 8.677, 14.949], [8.788, 3.834, 15.33], [6.6, 9.904, 16.163], [0.234, 0.103, 16.036], [2.068, 5.156, 12.621], [4.837, 8.744, 15.581], [10.201, 6.901, 12.951], [0.34, 4.612, 14.811], [10.391, 7.106, 17.011], [1.494, 3.297, 13.634], [10.122, 2.251, 16.464]]}, "run_times": ["melt and quench of 2 cells with the learned potential PET-MAD, 64 runs (154 atoms): 1,945 to 4,539 s each on 4 vCPUs (AMD EPYC, Intel Xeon).", "r²SCAN relaxation in VASP, 128 runs (154 atoms): 628 to 22,147 s each on 16 vCPUs (AMD EPYC, Intel Xeon).", "HSE06 single point in VASP, 4 runs (154 atoms): 990 to 1,889 s each on 16 vCPUs (AMD EPYC)."]}